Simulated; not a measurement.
{"formula": "Fe4NiIr7", "space_group": "P-3m1", "property": "magnetic ground state among collinear orders", "method": {"name": "r²SCAN", "program": "dft", "known_error": "On metals of V to Ni other than oxides and halides in our tests, it told rightly whether a magnet has a net moment or is an antiferromagnet in 82 of 96, made strong magnets' net moments 14% too large on average, and gave moments to 13 of 22 that have no magnetic order. Its competing phases and elements may have used any of our builds. Put on one zero, their energies agreed within 0.13 meV per atom in nine of ten, but about one magnetic run in fifty ended in another state."}, "notes": ["The moments are spins alone, and a site's is that within a sphere whose radius is about 0.4 of its atom's shortest bond.", "A label such as Fe1 counts that element's sites, in the structure's order.", "The values with spin–orbit coupling rest on a further run, with no atom moved and the spins started along c. All the others leave it out.", "Moments that are too large can reverse the polarisation's sign, as they do in iron.", "r²SCAN puts the magnetic metals Cr, Fe and Co too low in energy beside many of their compounds, so one that has been made can seem unstable, most of all where that element is among its competing phases.", "In our tests r²SCAN made most magnetic metals' net moments too large, a few by over half. A weak moment can be several times too large, and even a large one may not be real."], "caution": "Some of these results are doubtful; see the notes after them.", "values": {"magnetic_order": "ferrimagnetic", "kind_of_order_is_decided_in_this_method": true, "net_moment_μB_per_formula_unit": 1.13, "magnetisation_T": 0.082, "site_moments_μB": {"Fe1": [3.08, -3.05], "Fe2": [3.07, -3.07], "Ni": 0.87, "Ir2": [0.2, -0.2], "Ir3": [0.2, -0.24], "Ir4": [0.38, -0.02]}, "spin_polarisation_at_fermi_level_percent": -6, "with_spin_orbit": {"sizes_of_spin_moments_μB": {"Fe": 3.06, "Ni": 0.8, "Ir": {"from": 0.0, "to": 0.32}}, "net_spin_moment_μB_per_formula_unit": 1.08}, "without_it_on_the_same_k_points": {"sizes_of_spin_moments_μB": {"Fe": 3.08, "Ni": 0.83, "Ir": {"from": 0.0, "to": 0.39}}, "net_spin_moment_μB_per_formula_unit": 1.16}, "list_of_orders": [{"order": "the ground state's order (spins opposed in all of the Fe2–Fe2 pairs at 4.56 Å, all of the Fe1–Fe2 pairs at 6.48 Å and all of the Fe1–Fe1 pairs at 8.57 Å)", "energy_meV_per_magnetic_atom": -34}, {"order": "spins opposed in all of the Fe2–Fe2 pairs at 4.56 Å, none of the Fe1–Fe2 pairs at 6.48 Å and all of the Fe1–Fe1 pairs at 8.57 Å", "energy_meV_per_magnetic_atom": -32}, {"order": "spins opposed in all of the Fe2–Fe2 pairs at 4.56 Å, all of the Fe1–Fe2 pairs at 6.48 Å and none of the Fe1–Fe1 pairs at 8.57 Å", "energy_meV_per_magnetic_atom": -24}, {"order": "parallel spins", "energy_meV_per_magnetic_atom": 0}]}, "structure": {"cell": {"a": 2.691, "c": 25.615}, "sites": [["Fe", "2d", "1/3", "2/3", 0.1636], ["Fe", "2d", "1/3", "2/3", 0.4173], ["Ni", "1a", 0, 0, 0], ["Ir", "1b", 0, 0, 0.5], ["Ir", "2c", 0, 0, 0.2453], ["Ir", "2d", "1/3", "2/3", 0.6646], ["Ir", "2d", "1/3", "2/3", 0.9186]], "relaxed_in": "r²SCAN", "starting_structure": "a calculated one from the Alexandria database"}, "ground_state": {"method": "r²SCAN", "program": "dft", "energy_above_hull_meV_per_atom": 91}, "notes_on_the_results": {"notes": ["By their coarse meshes of k-points, the list's energies can be several meV off.", "The polarisation is averaged over about 0.1 eV, and is negative since it favours the minority spin.", "Spins are parallel out to 2.69 Å, and opposed in half of the Fe1–Ni pairs at 4.47 Å and in all of the Fe2–Fe2 pairs at 4.51 Å.", "This is the lowest state found from 20 collinear starts. The list's distances and energies, per Fe or Ni atom, are from rougher runs with fewer k-points, on the structure relaxed from parallel spins. With the two compared states relaxed and with the full k-points, this state lies 17.3 meV per Fe or Ni atom below the state whose large Fe spins are parallel. The list leaves out further states, from −21 up.", "In its magnetic order, a distortion shifts atoms by up to 0.02 Å, which is averaged out in the structure that is given."]}}